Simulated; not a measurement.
{"formula": "Y2Hf2O5S2", "space_group": "I4/mmm", "property": "infrared spectrum", "method": {"name": "r²SCAN, from the harmonic vibrations at Γ and the Born charges", "program": "dft", "known_error": "In our tests of r²SCAN on 200 measured infrared and Raman lines of 41 crystals, half of the frequencies were within 1.6% and nine in ten within 7%, soft ones worst, but no intensity was compared with a measurement."}, "notes": ["By symmetry, the optical modes are 4A1g + B1g + 5Eg, seen in Raman spectra alone; 4A2u + 5Eu, seen in infrared spectra alone; and B2u, seen in neither.", "Only a few kinds of bond are examined in naming a mode's motion, so it may also stretch others.", "The lines are at their harmonic, transverse frequencies. Stability away from Γ wasn't calculated. Intensities are areas, averaged over directions and for a mole of the formula as it's written. A relative one has the largest as 100, and is null where symmetry forbids the line. Brackets give the direction of the field that is absorbed. Only the main shares of the kinetic energy are given.", "The values leave out spin–orbit coupling.", "The remaining notes are on the crystal's structure and ground state.", "The gap in r²SCAN is typically 20 to 30% too narrow, by our tests."], "structure": {"cell": {"a": 3.91, "c": 23.669}, "sites": [["Y", "4e", 0, 0, 0.328], ["Hf", "4e", 0, 0, 0.0821], ["O", "2a", 0, 0, 0], ["O", "8g", 0, 0.5, 0.1071], ["S", "4e", 0, 0, 0.2073]], "relaxed_in": "r²SCAN", "starting_structure": "a calculated one from the Alexandria database"}, "values": {"infrared_active_lines": 9, "strongest_line_cm-1": 612, "its_intensity_km_per_mol": 3289, "total_intensity_km_per_mol": 11651, "highest_polar_longitudinal_frequency_cm-1": 957, "lines": [{"frequency_cm-1": 53, "symmetry": "Eg", "relative_intensity": null, "raman_active": true, "kinetic_energy": "Hf 62%, Y 24%"}, {"frequency_cm-1": 118, "symmetry": "Eu (⊥ c)", "relative_intensity": 0, "raman_active": false, "kinetic_energy": "Y 46%, Hf 31%, S 17%"}, {"frequency_cm-1": 129, "symmetry": "Eg", "relative_intensity": null, "raman_active": true, "kinetic_energy": "Y 69%, Hf 25%"}, {"frequency_cm-1": 154, "symmetry": "A2u (∥ c)", "relative_intensity": 0, "raman_active": false, "kinetic_energy": "Y 41%, Hf 39%, S 19%"}, {"frequency_cm-1": 155, "symmetry": "A1g", "relative_intensity": null, "raman_active": true, "kinetic_energy": "Y 68%, Hf 17%"}, {"frequency_cm-1": 185, "symmetry": "Eu (⊥ c)", "relative_intensity": 0, "raman_active": false, "kinetic_energy": "O 96%"}, {"frequency_cm-1": 194, "symmetry": "Eu (⊥ c)", "relative_intensity": 43, "raman_active": false, "kinetic_energy": "S 73%, Y 27%"}, {"frequency_cm-1": 228, "symmetry": "A1g", "relative_intensity": null, "raman_active": true, "kinetic_energy": "Hf 72%, Y 24%"}, {"frequency_cm-1": 235, "symmetry": "Eg", "relative_intensity": null, "raman_active": true, "kinetic_energy": "S 91%"}, {"frequency_cm-1": 254, "symmetry": "Eg", "relative_intensity": null, "raman_active": true, "kinetic_energy": "O 89%"}, {"frequency_cm-1": 257, "symmetry": "Eu (⊥ c)", "relative_intensity": 75, "raman_active": false, "kinetic_energy": "O 89%"}, {"frequency_cm-1": 262, "symmetry": "A2u (∥ c)", "relative_intensity": 39, "raman_active": false, "kinetic_energy": "S 58%, Y 32%"}, {"frequency_cm-1": 299, "symmetry": "A1g", "relative_intensity": null, "raman_active": true, "kinetic_energy": "S 95%"}, {"frequency_cm-1": 315, "symmetry": "B2u", "relative_intensity": null, "raman_active": false, "kinetic_energy": "O 100%"}, {"frequency_cm-1": 318, "symmetry": "B1g", "relative_intensity": null, "raman_active": true, "kinetic_energy": "O 100%"}, {"frequency_cm-1": 435, "symmetry": "A2u (∥ c)", "relative_intensity": 25, "raman_active": false, "kinetic_energy": "O 81%"}, {"frequency_cm-1": 510, "symmetry": "A1g", "relative_intensity": null, "raman_active": true, "kinetic_energy": "O 86%"}, {"frequency_cm-1": 612, "symmetry": "Eu (⊥ c)", "relative_intensity": 100, "raman_active": false, "kinetic_energy": "O 97%", "motion": "stretches Hf–O"}, {"frequency_cm-1": 612, "symmetry": "Eg", "relative_intensity": null, "raman_active": true, "kinetic_energy": "O 97%", "motion": "stretches Hf–O"}, {"frequency_cm-1": 865, "symmetry": "A2u (∥ c)", "relative_intensity": 71, "raman_active": false, "kinetic_energy": "O 96%", "motion": "stretches Hf–O"}]}, "ground_state": {"method": "r²SCAN", "program": "dft", "energy_above_hull_meV_per_atom": 26, "magnetic_order": "none"}, "notes_on_the_results": {"notes": ["The Born charges, as means over directions and each element's atoms, are 3.65 for Y, 5.40 for Hf, −2.71 for O and −2.28 for S. A line's dipole needn't follow from the mean Born charges, since their principal values run from −6.62 to −0.90 for O."]}, "run_times": {"this_property": ["r²SCAN DFPT Γ-point phonons, permittivity and Born charges with their ground state (11 atoms, 100 k-points, further k-points of its own for the field's response): 31 s on 16 vCPUs (AMD EPYC)."]}}